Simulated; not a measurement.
{"formula": "BiInSbO6", "space_group": "P4_2nm", "property": "band gap", "method": {"name": "HSE06, without phonons or spin–orbit coupling, but for the values that name the coupling", "program": "dft", "known_error": "In our tests HSE06 closed several narrow gaps, of up to 0.3 eV, and an optical one of 0.75 eV. A zero can also be false where the real crystal has a lower symmetry."}, "notes": ["The calculation keeps the crystal's symmetry, so it could miss a gap that needs orbitals or charges to order, or atoms to pair.", "The remaining notes are on the crystal's structure and ground state.", "By the formula's charges, its Bi or Sb has a partly filled s shell, so in the real crystal those ions may split into two valences and open a gap. In our tests BaBiO₃, SrBiO₃ and BiO₂ were metals with one Bi site, but had gaps in lower forms with two."], "structure": {"cell": {"a": 4.893, "c": 9.96}, "sites": [["Bi", "2a", 0, 0, 0], ["In", "2a", 0, 0, 0.3307], ["Sb", "2a", 0, 0, 0.6662], ["O", "4c", 0.1825, 0.1825, 0.5094], ["O", "4c", 0.1901, 0.1901, 0.8175], ["O", "4c", 0.2111, 0.2111, 0.1685]], "relaxed_in": "r²SCAN", "starting_structure": "a calculated one from the Alexandria database"}, "values": {"band_gap_eV": 0.0, "band_gap_with_spin_orbit_eV": 0.0}, "ground_state": {"method": "r²SCAN", "program": "dft", "energy_above_hull_meV_per_atom": 70, "band_gap_eV": 0.0, "band_gap_with_spin_orbit_eV": 0.0, "magnetic_order": "none"}, "notes_on_the_results": {"notes": ["When HSE06 is made self-consistent with spin–orbit coupling, there is still no gap."]}, "run_times": {"this_property": ["HSE06 single point (18 atoms, 64 k-points): 36 s on 16 vCPUs (Intel Xeon).", "r²SCAN+SOC single point with band energies (18 atoms, 128 k-points, with a search for the band edges over many further k-points): 21 s on 16 vCPUs (Intel Xeon).", "HSE06+SOC single point (18 atoms, 64 k-points): 5.4 min on 16 vCPUs (Intel Xeon).", "Together these used 1.7 vCPU-hours."]}}